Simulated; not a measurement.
{"formula": "MgIn2Sn", "space_group": "P4/mmm", "property": "plasma frequency and Fermi velocity", "method": {"name": "r²SCAN", "program": "The DFT code and BoltzTraP2 26.3.1", "known_error": "In our tests on 28 metals, its plasma frequencies missed the measured ones by 13% in the median and were mostly too high, most of all in the magnets Fe and FeSn, at 1.7 and 2.6 times the measured."}, "notes": ["BoltzTraP2 interpolated the bands from 1254 irreducible k-points. The sums over the Fermi surface are at 300 K, without spin–orbit coupling. The plasma frequency is Drude's, unscreened. All electrons are taken to have one mean free path λ, which isn't calculated. Correlations that make electrons heavier are left out.", "The remaining notes are on the crystal's structure and ground state.", "r²SCAN puts grey tin, the reference for Sn, about 0.1 eV per atom too far below white tin, the metal (against the real difference in Mehl et al., arXiv:2010.07168). So a metal's formation energy can be about 0.1 eV too high for each Sn atom, as our fit to measured intermetallics also finds, with a wide scatter. That changes its energy above the hull only where elemental Sn is a competing phase."], "values": {"plasma_frequency_eV": 8.92, "rms_fermi_velocity_1e5_m_per_s": 13.2, "resistivity_times_mean_free_path_1e-16_ohm_m2": 8.61, "lowest_plasma_frequency_eV": 8.72, "highest_plasma_frequency_eV": 9.31, "resistivity_times_mean_free_path_along_best_axis_1e-16_ohm_m2": 8.12, "resistivity_times_mean_free_path_along_worst_axis_1e-16_ohm_m2": 8.88}, "structure": {"cell": {"a": 4.48, "c": 4.926}, "sites": [["Mg", "1a", 0, 0, 0], ["In", "2e", 0, 0.5, 0.5], ["Sn", "1c", 0.5, 0.5, 0]], "relaxed_in": "r²SCAN", "starting_structure": "a calculated one from the Alexandria database"}, "ground_state": {"method": "r²SCAN", "program": "dft", "energy_above_hull_meV_per_atom": 88, "magnetic_order": "none"}, "notes_on_the_results": {"notes": ["The plasma frequency is 8.72 eV in the ab plane and 9.31 along c, with a root mean square of 8.92. On their own k-mesh, these sums have 0.43 states per eV and atom at the Fermi level.", "The resistivity times λ is 8.88 × 10⁻¹⁶ Ω m² in the ab plane and 8.12 along c, with a harmonic mean of 8.61."]}, "run_times": {"this_property": ["r²SCAN single point with band energies, 6 runs (4 atoms, 432 k-points): from 6 s (bands at 84 k-points) to 14 s (bands at 320 k-points) on 4 vCPUs, summing to 61 s.", "r²SCAN single point with band energies (4 atoms, 432 k-points, bands at 1,254 k-points): 14 s on 16 vCPUs (Intel Xeon).", "BoltzTraP2, band interpolation and Boltzmann transport, 4 runs (4 atoms): from 11 s (5 bands, 205 irreducible k-points) to 23 s (5 bands, 1,254 irreducible k-points) on 4 vCPUs (AMD EPYC), summing to 59 s.", "Together these used 12 vCPU-minutes."]}}